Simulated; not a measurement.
{"formula": "Pd5Pt4Al4", "space_group": "I4/m", "property": "optical response and colour of a metal", "method": {"name": "r²SCAN", "program": "dft", "known_error": "In our tests on 21 metals, its reflectance near 633 nm missed the measured one by 4 percentage points in the median, but by 19 to 28 in copper, TiN and AuAl₂, and in an earlier test by 38 in VN."}, "notes": ["The spectrum is that of independent particles, without local fields or spin–orbit coupling. The free electrons' damping isn't calculated, but taken as 0.1 eV. The transitions between bands are smeared by 0.1 eV, and their lifetimes, which would smooth peaks and dips, are left out.", "A reflectance is a flat surface's at normal incidence, and the colour is that of its mirror reflection in daylight. They and ε are means over polarisations. The film is free-standing and has that mean ε, and the sunlight is AM1.5G. The sphere is far smaller than the wavelength, and a value for a range is a mean over photon energy.", "The lowest plasmon is taken as the first energy at which ε₁ rises through zero with an ε₂ under 2, or under 5 if that zero is sharp. The strongest peak of energy loss can lie far higher. Over 8 eV ε₁ often grazes zero, so the plasmon can be many eV wide, and another zero could have counted. Its energy hasn't been tested against measurement."], "structure": {"cell": {"a": 9.614, "c": 4.077}, "sites": [["Pd", "2a", 0, 0, 0], ["Pd", "8h", 0.3173, 0.4087, 0], ["Pt", "8h", 0.1049, 0.6129, 0], ["Al", "8h", 0.1183, 0.237, 0]], "relaxed_in": "r²SCAN", "starting_structure": "a calculated one from the Alexandria database"}, "values": {"unscreened_plasma_energy_of_free_electrons_eV": 4.59, "least_unscreened_plasma_energy_over_polarisations_eV": 4.45, "polarisation_of_plasmon_and_onset": "none, as they are those of the mean ε", "lowest_plasmon_eV": 17.91, "interband_onset_eV": null, "reflectance_percent": {"450 nm": 52, "550 nm": 58, "633 nm": 62, "650 nm": 62}, "permittivity_at_633_nm": {"ε1": -7.3, "ε2": 19}, "interband_ε2": {"0.5 eV": 83, "0.75 eV": 37, "1 eV": 34, "1.25 eV": 28, "1.5 eV": 23, "2 eV": 18, "3 eV": 10, "5 eV": 5.4}, "plasmonic_quality_−ε1/ε2_at_633_nm": 0.38, "colour_CIELAB": {"L*": 81, "a*": 0, "b*": 6, "C*": 6}, "sunlight_absorbed_by_an_opaque_piece_percent": 36, "daylight_through_a_10_nm_film_percent": 27, "width_of_hyperbolic_range_eV": 0.0, "absorption_of_a_small_sphere_in_water_um2_per_um3": {"400 to 700 nm": 20, "700 to 1350 nm": 5.1}, "mean_interband_ε2_from_800_to_2500_nm": 36}, "ground_state": {"method": "r²SCAN", "program": "dft", "energy_above_hull_meV_per_atom": 41, "magnetic_order": "none"}, "notes_on_the_results": {"notes": ["The free electrons' plasma energy is 4.59 eV (4.7 across c and 4.5 along c). The mean ε₁ first rises through zero at 4.87 eV, but with an ε₂ of 5.7 that is too damped to count as a plasmon. The lowest zero that is sharp, or has little loss, is the plasmon at 17.91 eV.", "The mean ε₂ of the transitions between bands is already over 1 at 0.3 eV, the lowest energy that is looked at, so no onset is given. A clear window, in which it stays under 1 just above the plasmon, is looked for only where the plasmon lies under 5 eV.", "The absorption of a small sphere of it in water has no strong, clear peak between 0.5 and 5 eV, but rises to 65 μm² per μm³ by 5 eV. The sphere's plasmon needs ε₁ near −3.5 and a small ε₂.", "From 4.75 eV to 5.05 eV, ε₁ is negative for one polarisation and positive for another. But to count as hyperbolic it has to be larger in size than ε₂ in both, and no such range is 0.05 eV wide. Within that stretch it comes nearest at 4.92 eV, where ε is 0.39 + 5.4i across c and −0.44 + 5.9i along c."]}, "run_times": {"this_property": ["r²SCAN single point with independent-particle optics (13 atoms, 375 k-points, 192 bands, k·p interpolation between the k-points): 3.0 min on 4 vCPUs (AMD EPYC)."]}}